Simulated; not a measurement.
{"series": "Selective deposition: HfCl₄ [hafnium tetrachloride], after each inhibitor, on two surfaces. The first is bare Cu(111), and the second is amorphous Ta₂O₅ with 4.7 OH per nm²", "what_changes": "the inhibitor", "about": "These values are gathered from the members' own records, and the series may have further members that aren't given here. A pair of members is compared in the methods that have both. The methods disagree on it if two put it in opposite orders, each by more than any stated margin, and it's otherwise too close to tell if one is within that margin. Signs are counted likewise. A percentage is null where the mean size is within the margin. Agreement between methods doesn't show that they're right.", "quantities": [{"quantity": "the inhibitor's binding energy on the first clean surface less that on the second, in eV, which is negative where the first binds it more strongly", "methods_and_checks": ["Plane-wave PAW DFT, on periodic slabs. Learned potentials quenched any glass and proposed the poses and paths, and r²SCAN+rVV10 refined the lowest, so it gives the structures, bond lengths and charges. The other functionals' energies are single points on those structures, with hybrids only where the slab has a gap. A lower pose or path may exist, and only a few sorts of first reaction were searched. This method's transition states missed our check against measurements: r²SCAN+rVV10 put 18 of 19, mostly of small molecules on silicon and metals, lower against the gas than experiments do, and was off by 0.38 eV on average (76% of their mean size, or 3.7 decades in a rate at 250 °C), and rev-vdW-DF2 by 0.30 eV (59%). A second check judged r²SCAN+rVV10's mean errors by pass marks that we fixed beforehand. Its measurements are mostly of small molecules, and its desorptions mostly of weakly bound ones, near 200 K. The 55 free-energy barriers to desorption from metals were 22% off, mostly too high, which passes, but is no better than guessing one value for all (rev-vdW-DF2 was 30% off, mostly too low, and misses). Without Au and Ag r²SCAN+rVV10's error is 32%, which would miss. The 31 on bare oxides and graphite were 18% off, which passes (rev-vdW-DF2 was 29% off, and misses). The 20 prefactors of desorption were 1.5 decades off, mostly too high, which only just passes, but is no better than guessing one value for all. The 16 free-energy barriers to a first reaction on metals were 26% off, mostly too low, which misses (rev-vdW-DF2 was 26% off, mostly too low, and misses). The 14 free-energy barriers to a layer's decomposition on metals were 51% off, mostly too high, which misses, and is no better than guessing one value for all (rev-vdW-DF2 was 50% off, and misses). The worst was four times too high, in a perfect layer that left its fragments no free site, and 3 more layers gave no value. The 10 chances that a precursor reacts at a collision were 4.2 decades off, too high in 8, which misses, and is no better than guessing one value for all (rev-vdW-DF2 was 4.0 decades off, too high in 8, and misses). About half of those references are our estimates from the dose that saturates a face, whereas the calculation is for its best site. The 12 chances that H₂ or CH₄ reacts at a collision with a metal were 1.6 decades off, too high in 12, which passes (rev-vdW-DF2 was 1.0 decades off, too high in 10, and passes). The 43 full layers' densities were 27% off, which misses. On metals the outcome was right for 42 of 43 molecules that react on heating, and 18 of 27 that leave whole, which misses. Another 5 of its slowest cases hadn't ended. No rate was checked for a precursor of Mo, Ru or Hf, on a native oxide, or for any precursor on a layer. These are calculated steps on ideal slabs, and no forecast of whether or where a film grows, even where the methods agree. A rule that we built on such steps called 22 of 50 published cases of selective deposition rightly (44%), where always saying “no selectivity” gets 25."], "members": [{"member": "AcOH [acetic acid]", "r²SCAN+rVV10": 0.89, "rev-vdW-DF2": 0.95, "optB88-vdW": 1.06}, {"member": "BuPO₃H₂ [butylphosphonic acid]", "r²SCAN+rVV10": 0.93, "rev-vdW-DF2": 1.0, "optB88-vdW": 1.07}, {"member": "BuSH [butanethiol]", "r²SCAN+rVV10": 0.11, "rev-vdW-DF2": 0.24, "optB88-vdW": 0.41}, {"member": "EtOH [ethanol]", "r²SCAN+rVV10": 0.55, "rev-vdW-DF2": 0.59, "optB88-vdW": 0.7}, {"member": "Hacac [acetylacetone (enol)]", "r²SCAN+rVV10": 0.55, "rev-vdW-DF2": 0.64, "optB88-vdW": 0.77}, {"member": "Si(nPr)(OMe)₃ [trimethoxy(propyl)silane]", "r²SCAN+rVV10": 0.34, "rev-vdW-DF2": 0.44, "optB88-vdW": 0.62}, {"member": "SiMe₂(NMe₂)₂ [bis(dimethylamino)dimethylsilane]", "r²SCAN+rVV10": 0.26, "rev-vdW-DF2": 0.47, "optB88-vdW": 0.57}, {"member": "SiMe₃(NMe₂) [(dimethylamino)trimethylsilane]", "r²SCAN+rVV10": 0.41, "rev-vdW-DF2": 0.42, "optB88-vdW": 0.59}, {"member": "aniline", "r²SCAN+rVV10": 0.31, "rev-vdW-DF2": 0.49, "optB88-vdW": 0.63}, {"member": "hexyne [3-hexyne]", "r²SCAN+rVV10": -0.91, "rev-vdW-DF2": -0.53, "optB88-vdW": -0.26}, {"member": "pyridine", "r²SCAN+rVV10": 0.47, "rev-vdW-DF2": 0.54, "optB88-vdW": 0.68}], "agreement": {"margin": 0.05, "all methods": {"on_each_member's_sign": {"agree": 11, "disagree": 0}, "on_each_pair's_order": {"agree": 45, "disagree": 1, "too_close_to_tell": 9}}, "rev-vdW-DF2 against r²SCAN+rVV10": {"on_each_member's_sign": {"agree": 11, "disagree": 0}, "on_each_pair's_order": {"agree": 45, "disagree": 1, "too_close_to_tell": 9}, "mean_difference": 0.122, "mean_absolute_difference_as_percent_of_the_mean_size": 23.4, "mean_absolute_difference_in_changes_between_members_as_percent_of_their_mean_size": 22.0}, "optB88-vdW against r²SCAN+rVV10": {"on_each_member's_sign": {"agree": 11, "disagree": 0}, "on_each_pair's_order": {"agree": 45, "disagree": 0, "too_close_to_tell": 10}, "mean_difference": 0.266, "mean_absolute_difference_as_percent_of_the_mean_size": 51.1, "mean_absolute_difference_in_changes_between_members_as_percent_of_their_mean_size": 28.7}}}]}